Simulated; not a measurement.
{"formula": "V(BF4)2", "space_group": "C2/m", "property": "magnetic ground state among collinear orders", "method": {"name": "r²SCAN+U+rVV10 (U = 1 eV on V)", "program": "dft", "known_error": "On oxides and halides with a U in our tests, it told rightly whether a magnet has a net moment or is an antiferromagnet in 158 of 184, missed measured ordered moments by 0.3 μB on average, and gave an order to 10 of 11 that really have none. Its competing phases and elements may have used one too. Put on one zero, their energies agreed within 0.13 meV per atom in nine of ten, but about one magnetic run in fifty ended in another state."}, "notes": ["The moments are spins alone, and a site's is that within a sphere whose radius is about 0.4 of its atom's shortest bond.", "In our tests on five chlorides and bromides, the gap in r²SCAN with a U was up to 1.5 eV too narrow. We have tested no fluoride, whose gap may be several eV too narrow."], "caution": "Some of these results are doubtful; see the notes after them.", "structure": {"cell": {"a": 9.36, "b": 5.703, "c": 4.84, "beta": 102.56}, "sites": [["V", "2a", 0, 0, 0], ["B", "4i", 0.1997, 0, 0.6707], ["F", "4i", 0.1616, 0, 0.3708], ["F", "4i", 0.3462, 0, 0.7625], ["F", "8j", 0.13, 0.1951, 0.7719]], "relaxed_in": "r²SCAN+U+rVV10 (U = 1 eV on V)", "starting_structure": "a calculated one from the Alexandria database"}, "values": {"magnetic_order": "ferromagnetic", "kind_of_order_is_decided_in_this_method": false, "net_moment_μB_per_formula_unit": 3.0, "magnetisation_T": 0.28, "site_moments_μB": {"V": 2.3}, "list_of_orders": [{"order": "spins opposed in all of the V–V pairs at 4.84 Å and half at 5.48 Å", "energy_meV_per_magnetic_atom": -0.1}, {"order": "spins opposed in all of the V–V pairs at 4.84 Å and all at 5.48 Å", "energy_meV_per_magnetic_atom": -0.1}, {"order": "spins opposed in all of the V–V pairs at 4.84 Å and none at 5.48 Å", "energy_meV_per_magnetic_atom": 0.0}, {"order": "spins opposed in none of the V–V pairs at 4.84 Å and half at 5.48 Å", "energy_meV_per_magnetic_atom": 0.0}, {"order": "parallel spins", "energy_meV_per_magnetic_atom": 0}]}, "ground_state": {"method": "r²SCAN+U+rVV10", "program": "dft", "energy_above_hull_meV_per_atom": 37}, "notes_on_the_results": {"notes": ["By their coarse meshes of k-points, the list's energies can be several meV off.", "The lowest orders that were compared lie within 1 meV per magnetic atom of each other, so in this method the crystal would order only below about 10 K, if at all, unless other pairs of spins couple more strongly.", "The crystal's relaxation moved far from the starting structure.", "The crystal lies 37 meV per atom above another structure of this formula, one built by analogy with a form of HgB₂F₈, in space group C2/c.", "The magnetic order is undecided, since the lowest states are too close to rank with confidence. One of them has opposed spins and no net moment, and the values are for another.", "No state is clearly lower than this one, of those found from 11 collinear starts. The list's distances and energies, per V, are from rougher runs with fewer k-points, on the structure relaxed from parallel spins. With the full k-points, and relaxed only where that promised a gain, the best other state lies 0.1 meV per V lower. That is so slight that parallel spins are shown by convention. In the rougher runs, an opposed order at 0.0 meV per V has a gap in r²SCAN+U+rVV10 that is 0.05 eV wider than parallel spins'. The list leaves out further states, from 0.0 up."]}}